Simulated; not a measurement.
{"formula": "Cd3GeO5", "space_group": "P4/nmm", "property": "refractive index and optical absorption", "method": {"name": "r²SCAN by independent particles, moved to HSE06's gap, without excitons, local fields, phonons or spin–orbit coupling", "program": "dft", "known_error": "In our tests on 54 crystals with direct gaps over 1.2 eV, it missed the refractive index measured below the gap by 3% on average, while Abbe numbers were about a quarter too high, and absorption near the edge was often only half the measured."}, "notes": ["The onsets share the error of HSE06's gap. In our tests on 31 oxides and halides of Zn, Cd, Ga, In, Ge, Sn or Sb, HSE06's gap was nearly always narrower than the measured one, by 0.55 eV on average.", "The remaining notes are on the crystal's structure and ground state.", "The gap of an oxide of Zn, Cd, In or tetravalent Sn in r²SCAN is often half the real one."], "caution": "Some of these results are doubtful; see the notes after them.", "structure": {"origin_choice": 2, "cell": {"a": 6.916, "c": 5.127}, "sites": [["Cd", "2c", 0.25, 0.25, 0.4647], ["Cd", "4d", 0, 0, 0], ["Ge", "2b", 0.75, 0.25, 0.5], ["O", "2c", 0.25, 0.25, 0.881], ["O", "8i", 0.25, 0.5519, 0.2871]], "relaxed_in": "r²SCAN", "starting_structure": "a guess, made by putting other elements into another crystal's structure, and relaxing or resizing it with learned potentials"}, "values": {"refractive_index_at_long_wavelengths": 2.01, "electronic_permittivity": 4.06, "refractive_index_at_589_nm": 2.12, "refractive_index_at_589_nm_by_polarisation": {"across c": 2.11, "along c": 2.12}, "birefringence_at_long_wavelengths": 0.005, "birefringence_at_589_nm": 0.004, "abbe_number": null, "onset_of_direct_absorption_at_1_per_μm_eV": 2.71, "onset_above_band_gap_eV": 0.76, "onset_of_direct_absorption_at_10_per_μm_eV": 3.34, "direct_absorption_at_589_nm_per_μm": 0.034, "efficiency_of_an_ideal_solar_cell_0.5_μm_thick_by_direct_absorption_percent": 7.2}, "ground_state": {"method": "r²SCAN", "program": "dft", "energy_above_hull_meV_per_atom": 22, "magnetic_order": "none"}, "notes_on_the_results": {"notes": ["Every transition is moved up by 0.92 eV, which makes the least direct gap 1.95 eV, as in HSE06. That is also its band gap.", "The transition across r²SCAN's least direct gap, at Γ, is forbidden or nearly so: its Kane energy 2|p|²/m is under 0.01 eV. The first transition at that point whose mean Kane energy is 1 eV or more lies 0.73 eV higher.", "Direct absorption that is under 1 per μm, but can still matter in a thick piece, begins at the least direct gap of 1.95 eV.", "The polarisations' onsets lie close together: their spread, from where one reaches 1 per μm to where all do, is 0.05 eV.", "Up to 9 eV, the mean ε₂, smoothed by 0.1 eV, has peaks of 2.4 at 5.8 eV and 3.0 at 7.9 eV.", "Light of 589 nm lies above the direct gap, so the index there is the real part of a complex one, which we haven't tested and which can change fast with the wavelength. The mean index rises by 0.1205 from 656 to 486 nm, for an Abbe number of 9.3, which doesn't count, since the crystal absorbs at or near those wavelengths.", "Sunlight (AM1.5G) offers 15.8 mA/cm² above the band gap of 1.95 eV, of which a film 500 nm thick on a mirror, with no reflection at its front, absorbs 4.9. With only the radiative loss of a perfect absorber with that gap, a film's efficiency would be 7.2%."]}, "run_times": {"this_property": ["HSE06 single point with band energies (18 atoms, 64 k-points, bands at 1 k-point): 62 s on 16 vCPUs (Intel Xeon).", "r²SCAN single point with independent-particle optics (18 atoms, 72 k-points, 36-point k-mesh for the optics, 158 bands, k·p interpolation between the k-points): 68 s on 4 vCPUs (Intel Xeon).", "r²SCAN single point with independent-particle optics (18 atoms, 72 k-points, 1 k-point for the optics, 24 empty bands): 21 s on 4 vCPUs (Intel Xeon).", "Together these used 22 vCPU-minutes."]}}